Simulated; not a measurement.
{"formula": "Fr2TlEuF6", "space_group": "Fm-3m", "property": "Bader charges", "method": {"name": "r²SCAN, with Bader's analysis of the density", "program": "our DFT code", "known_error": "In our tests on over 100 crystals, our DFT code's and VASP's mean charges of an element differed by 0.01 e in the median, and by about 0.3 e at most, in perchlorates, where our DFT code's match a calculation with all the electrons."}, "notes": ["A Bader charge is not an oxidation state: in a salt it's usually smaller, and in an alloy it also counts how the atoms share the space.", "Our own script averages the atoms' charges, and gives any maximum of the density on a bond between two like atoms of a non-metal or metalloid to those atoms.", "The values leave out spin–orbit coupling.", "The remaining notes are on the crystal's structure and ground state.", "Nearly all the compounds of Fr from which the hull is built are copies of like elements' compounds, so a missing competing phase is likelier than usual.", "r²SCAN puts Eu's filled 4f levels too high, which narrows the gap of a compound of divalent Eu or closes it, and its volume can be 5% too small. It also binds trivalent Eu too weakly, by about 0.6 eV for each Eu atom beyond its usual error, in our test against measurement.", "Beside the open 4f shell of trivalent Ce, Eu or Yb, the gap in r²SCAN usually opens at the 4f levels, and was 4 to 8 times too narrow in our tests on five oxides.", "r²SCAN can choose the wrong magnetic order, or give one to a crystal that really has none."], "caution": "The crystal's structure or ground state is in some doubt; see the notes after the results.", "structure": {"cell": {"a": 9.778}, "sites": [["Fr", "8c", 0.25, 0.25, 0.25], ["Tl", "4a", 0, 0, 0], ["Eu", "4b", 0.5, 0.5, 0.5], ["F", "24e", 0.2725, 0, 0]], "relaxed_in": "r²SCAN", "starting_structure": "a guess, made by putting other elements into another crystal's structure, with its cell estimated from like compounds, by learned potentials and a fit to DFT's volumes"}, "values": {"mean_charges_e": {"Fr": 0.93, "Tl": 0.88, "Eu": 2.23, "F": -0.83}, "mean_basin_volumes_Å3": {"Fr": 42.3, "Tl": 27.6, "Eu": 15.0, "F": 17.8}}, "ground_state": {"method": "r²SCAN", "program": "our DFT code", "energy_above_hull_meV_per_atom": 0, "magnetic_order": "antiferromagnetic", "kind_of_order_is_decided_in_this_method": false}, "notes_on_the_results": {"notes": ["The remaining notes are on the crystal's structure and ground state.", "Its Eu has a moment of about 6 μB, which marks it as trivalent, or nearly so. The real trivalent ion has no moment in its ground state, since its orbital moment, which is left out here, cancels its spin. r²SCAN also puts its one empty majority-spin 4f level at or just above the Fermi level, which closes any real gap or makes it far too narrow.", "The magnetic order is undecided, since the lowest states are too close to rank with confidence.", "A distortion to a lower symmetry shifts atoms by up to 0.06 Å, which is averaged out in the structure that is given."]}, "run_times": {"this_property": ["Our DFT code, r²SCAN single point with Bader charges (20 atoms, 96 k-points, spin-polarised): 2.0 min on 16 vCPUs (Intel Xeon)."]}}